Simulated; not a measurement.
{"formula": "C4H3FN2O2", "space_group": "P2_1/c", "property": "refractive index and optical absorption", "method": {"name": "r²SCAN+rVV10 by independent particles, moved to HSE06's gap, without excitons, local fields, phonons or spin–orbit coupling", "program": "dft", "known_error": "In our tests on three crystals of molecules or rare-gas atoms the refractive index was 6 to 9% too high, partly because their relaxed cells are denser than the measured ones."}, "notes": ["Local fields, which are strong in a molecule or a molecular ion, would lower the index most along its bonds, and can halve the birefringence, though they hardly changed a carbonate's.", "The onsets rest on HSE06's gap, which is too narrow in such crystals, and leave out excitons, which lower a real edge and so take back much of that error, or reverse it. In our two tests, that gap lay 0.3 and 0.4 eV above the measured edge of absorption.", "Coordinates of k are in the reciprocal axes of the conventional cell.", "The remaining notes are on the crystal's structure and ground state.", "In a crystal of molecules, the gap in r²SCAN+rVV10 was typically 35 to 45% narrower than by G₀W₀ in our tests."], "values": {"refractive_index_at_long_wavelengths": 1.75, "electronic_permittivity": 3.07, "refractive_index_at_589_nm": 1.8, "refractive_index_at_589_nm_by_polarisation": {"at 20° from c": 1.47, "along b": 1.82, "at 37° from a": 2.06}, "birefringence_at_long_wavelengths": 0.521, "birefringence_at_589_nm": 0.59, "abbe_number": 22, "onset_of_direct_absorption_at_1_per_μm_eV": 4.5, "onset_above_band_gap_eV": 0.09, "onset_of_direct_absorption_at_10_per_μm_eV": 4.56, "direct_absorption_at_589_nm_per_μm": 0, "efficiency_of_an_ideal_solar_cell_0.5_μm_thick_by_direct_absorption_percent": 0.0}, "structure": {"cell": {"a": 4.853, "b": 14.868, "c": 6.427, "beta": 106.58}, "sites": [["C", "4e", 0.0944, 0.1823, 0.4029], ["C", "4e", 0.1088, 0.0266, 0.3113], ["C", "4e", 0.1739, 0.6904, 0.233], ["C", "4e", 0.3244, 0.6155, 0.3543], ["H", "4e", 0.2107, 0.2387, 0.4937], ["H", "4e", 0.2619, 0.0204, 0.901], ["H", "4e", 0.4335, 0.0918, 0.5286], ["O", "4e", 0.2328, 0.5463, 0.8252], ["O", "4e", 0.4265, 0.1183, 0.0249], ["N", "4e", 0.1656, 0.5373, 0.3216], ["N", "4e", 0.2294, 0.1012, 0.4264], ["F", "4e", 0.3143, 0.731, 0.7562]], "relaxed_in": "r²SCAN+rVV10", "starting_structure": "a measured one from the Crystallography Open Database"}, "ground_state": {"method": "r²SCAN+rVV10", "program": "dft", "energy_above_hull_meV_per_atom": 178, "magnetic_order": "none"}, "notes_on_the_results": {"notes": ["Every transition is moved up by 0.91 eV, which makes the least direct gap 4.47 eV, as in HSE06. The band gap in HSE06 is 4.41 eV, and without phonons nothing is absorbed between the two.", "The transition across r²SCAN+rVV10's least direct gap, at a point near k = (0.45, 0, 0.2), is forbidden or nearly so: its Kane energy 2|p|²/m is under 0.01 eV. The first transition at that point whose mean Kane energy is 1 eV or more lies 0.15 eV higher. But absorption is strong just above that gap, so the transition across the least direct gap doesn't describe the edge.", "The polarisations' onsets lie close together: their spread, from where one reaches 1 per μm to where all do, is 0.06 eV.", "Up to 11 eV, the mean ε₂, smoothed by 0.1 eV, has peaks of 6.0 at 4.8 eV, 3.2 at 6.4 eV, 4.3 at 7.7 eV and 1.9 at 9.3 eV.", "The remaining notes are on the crystal's structure and ground state.", "Its volume ends 8% smaller than in the measured structure from which it began. The calculation leaves out thermal and zero-point expansion."]}, "run_times": {"this_property": ["HSE06 single point with band energies (48 atoms, 12 k-points, bands at 8 k-points): 42 s on 16 vCPUs (Intel Xeon).", "r²SCAN+rVV10 single point with independent-particle optics (48 atoms, 48 k-points, 208 bands, k·p interpolation between the k-points): 24 s on 16 vCPUs (AMD EPYC).", "r²SCAN+rVV10 single point with independent-particle optics (48 atoms, 48 k-points, 1 k-point for the optics, 71 empty bands): 24 s on 16 vCPUs (Intel Xeon).", "Together these used 24 vCPU-minutes."]}}